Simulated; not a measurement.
{"formula": "Os", "space_group": "P6_3/mmc", "property": "the elastic constants, and the bulk, shear and Young's moduli", "method": {"name": "small strains, starting from the crystal as relaxed in vdW-DF-cx", "program": "VASP 6.6.1", "run_in": "vdW-DF-cx", "as_run": ["VASP strained the relaxed crystal, in vdW-DF-cx."], "in_general": "The cell is strained slightly along each independent direction, its atoms are relaxed, and the elastic constants are read from the stresses, in the ground state's own method and magnetic order. The moduli are Hill's means for a dense polycrystal at 0 K. They say how a perfect crystal gives at first, and nothing of when it yields or breaks. Our DFT code, VASP or ABINIT gives the forces and stresses, and our own scripts fit the constants to them. Outside our DFT code they also relax the atoms, and they correct VASP's stress for its cutoff."}, "notes": ["VASP strained the relaxed crystal, in vdW-DF-cx."], "values": {"bulk_modulus_in_GPa": 430, "shear_modulus_in_GPa": 278, "Young's_modulus_in_GPa": 686}, "structure": {"cell": {"a": 2.735, "c": 4.317}, "sites": [["Os", "2c", "1/3", "2/3", 0.25]], "relaxed_in": "vdW-DF-cx", "starting_structure": "a measured one from the Crystallography Open Database"}, "notes_on_the_results": {"notes": ["Elastic constants in GPa (atoms relaxed under strains of about 2%, x along a and y in the plane of a and b): C₁₁ = 785, C₁₂ = 240, C₁₃ = 235, C₃₃ = 880, C₄₄ = 271.", "A polycrystal, by Hill's mean: bulk modulus 430 GPa, shear modulus 278 GPa, Young's modulus 686 GPa, Poisson's ratio 0.23."]}, "run_times": {"this_calculation": ["The learned potential PET-OMat, finite-difference Hessian to precondition DFT's relaxation, 4 runs (2 atoms): 1 to 10 s each on 4 vCPUs (AMD EPYC), summing to 21 s.", "VASP, vdW-DF-cx relaxation in a fixed cell for the elastic constants, 4 runs (2 atoms, 17,100 k-points): from 68 s (1 step) to 9.9 min (2 steps) on 16 vCPUs, summing to 18 min.", "Together these used 5.0 vCPU-hours."]}}